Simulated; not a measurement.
{"formula": "KCaAcCl6", "space_group": "P-31c", "property": "relaxed structure and formation energy", "method": {"name": "r²SCAN+rVV10", "program": "dft", "known_error": "On compounds with a large volume per atom in our tests, it missed measured formation enthalpies by 0.06 eV per atom and volumes by 1.7% on average."}, "notes": ["A learned potential took the relaxation's first steps, and DFT finished it. No distortion of lower symmetry was looked for, except any that an order of spins or orbitals brings, so the crystal may be unstable against one.", "The values with spin–orbit coupling rest on a further run, with no atom moved. All the others leave it out.", "The hull is built from a list of measured and predicted phases of these elements, in the same method. Most of those were relaxed by a learned potential and then loosely by DFT, which in a few left the potential's cell as it was.", "The formation energy is relative to bcc K, fcc Ca, fcc Ac and Cl₂ molecules.", "Our list of phases has no other structure of this formula, so none was compared.", "Actinium has no stable isotope, so this crystal is radioactive.", "The gap of a halide in r²SCAN+rVV10 is typically 25 to 35% too narrow, by our tests."], "structure": {"cell": {"a": 7.38, "c": 12.505}, "sites": [["K", "2b", 0, 0, 0], ["Ca", "2c", "1/3", "2/3", 0.25], ["Ac", "2d", "2/3", "1/3", 0.25], ["Cl", "12i", 0.0162, 0.3687, 0.1289]], "relaxed_in": "r²SCAN+rVV10", "before_relaxation": {"source": "a calculated one from the Alexandria database", "space_group": "P-31c", "cell": {"a": 7.455, "c": 13.289}, "sites": [["K", "2b", 0, 0, 0], ["Ca", "2c", "1/3", "2/3", 0.25], ["Ac", "2d", "2/3", "1/3", 0.25], ["Cl", "12i", 0.0133, 0.3692, 0.1351]]}}, "values": {"formation_energy_eV_per_atom": -2.684, "energy_above_hull_meV_per_atom": 101, "cohesive_energy_eV_per_atom": 4.33, "band_gap_eV": 5.97, "gap_is_direct": true, "least_direct_gap_eV": 5.97, "density_g_per_cm3": 2.92, "volume_Å3_per_atom": 32.77, "magnetic_order": "none", "formation_energy_with_spin_orbit_eV_per_atom": -2.682, "band_gap_with_spin_orbit_eV": 5.97, "least_direct_gap_with_spin_orbit_eV": 5.97, "dimensions_of_bonding": 3, "is_polar": false, "nearest_neighbours_Å": {"Ca–Cl": 2.73, "Ac–Cl": 2.89, "K–Cl": 3.11}, "neighbours": {"K": "6 Cl at 3.11 Å [KCl₆ octahedron, angles 84 to 96°]", "Ca": "6 Cl at 2.73 Å [CaCl₆ octahedron, angles 84 to 92°]", "Ac": "6 Cl at 2.89 Å [AcCl₆ octahedron, angles 79 to 95°]", "Cl": "1 Ca at 2.73 Å, 1 Ac at 2.89 Å and 1 K at 3.11 Å"}, "lowest_mixture_of_other_formulas": [{"formula": "KAcCl4", "space_group": "Pnma", "share_of_atoms": 0.667, "formation_energy_eV_per_atom": -2.773, "structure_is_by_analogy": true}, {"formula": "CaCl2", "space_group": "Pbca", "share_of_atoms": 0.333, "formation_energy_eV_per_atom": -2.808, "structure_is_by_analogy": true}], "energy_above_that_mixture_meV_per_atom": 101}, "notes_on_the_results": {"notes": ["Through its 6 Cl, Ca shares edges with 3 Ac. Through its 6 Cl, Ac shares edges with 3 Ca. That count leaves out K.", "The CaCl₂ in the mixture lies 10 meV per atom below a measured form, which is in space group Pnnm (COD 1011280).", "No moments survive from a start with parallel spins.", "The band gap is direct, at Γ."]}, "run_times": {"relaxation_and_ground_state": ["The learned potential PET-MAD, first guess at the structure, which DFT may not use (18 atoms): 11 s on 4 vCPUs (AMD EPYC).", "r²SCAN+rVV10 single point, 2 runs (18 atoms): 44 s (12 k-points) and 2.2 min (18 k-points, spin-polarised) on 4 vCPUs (Intel Xeon).", "r²SCAN+rVV10 single point (18 atoms, 75 k-points): 19 s on 16 vCPUs (Intel Xeon).", "r²SCAN+rVV10 relaxation (18 atoms, 18 k-points, 6 steps): 1.9 min on 16 vCPUs (Intel Xeon).", "r²SCAN+rVV10 single point with band energies (18 atoms, 18 k-points, bands at 24 k-points): 14 s on 16 vCPUs (AMD EPYC).", "r²SCAN+rVV10 single point with band energies (18 atoms, 18 k-points, bands at 3 k-points): 59 s on 4 vCPUs (Intel Xeon).", "r²SCAN+rVV10+SOC single point with band energies (18 atoms, 12 k-points, bands at 9 k-points): 80 s on 16 vCPUs (Intel Xeon).", "Together these used 77 vCPU-minutes."]}}